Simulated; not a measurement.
{"formula": "MgCo4O8", "space_group": "C2/m", "property": "magnetic ground state among collinear orders", "method": {"name": "r²SCAN+U (U = 2.3 eV on Co)", "program": "dft", "known_error": "On oxides and halides with a U in our tests, it told rightly whether a magnet has a net moment or is an antiferromagnet in 158 of 184, missed measured ordered moments by 0.3 μB on average, and gave an order to 10 of 11 that really have none. Its competing phases and elements may have used any of our builds. Put on one zero, their energies agreed within 0.13 meV per atom in nine of ten, but about one magnetic run in fifty ended in another state."}, "notes": ["The moments are spins alone, and a site's is that within a sphere whose radius is about 0.4 of its atom's shortest bond.", "A label such as Co3 counts that element's sites, in the structure's order.", "In our tests on oxides, the gap in r²SCAN with a U missed measured ones by 0.5 eV on average, and was about as often too wide as too narrow."], "caution": "Some of these results are doubtful; see the notes after them.", "values": {"magnetic_order": "antiferromagnetic", "kind_of_order_is_decided_in_this_method": true, "net_moment_μB_per_formula_unit": 0.0, "site_moments_μB": {"Co3": [1.02, -1.02]}, "list_of_orders": [{"order": "the ground state's order (spins opposed in all of the Co3–Co3 pairs at 2.84 Å, none at 4.80 Å and all at 4.92 Å)", "energy_meV_per_magnetic_atom": -14.1}, {"order": "spins opposed in all of the Co3–Co3 pairs at 2.84 Å, all at 4.80 Å and all at 4.92 Å", "energy_meV_per_magnetic_atom": -13.8}, {"order": "spins opposed in all of the Co3–Co3 pairs at 2.84 Å, all at 4.80 Å and none at 4.92 Å", "energy_meV_per_magnetic_atom": -10.9}, {"order": "spins opposed in all of the Co3–Co3 pairs at 2.84 Å, none at 4.80 Å and none at 4.92 Å", "energy_meV_per_magnetic_atom": -10.8}, {"order": "parallel spins", "energy_meV_per_magnetic_atom": 0}]}, "structure": {"cell": {"a": 9.862, "b": 5.681, "c": 5.585, "beta": 126.13}, "sites": [["Mg", "2a", 0, 0, 0], ["Co", "2b", 0, 0.5, 0], ["Co", "2d", 0, 0.5, 0.5], ["Co", "4e", 0.25, 0.25, 0], ["O", "4i", 0.2581, 0, 0.2317], ["O", "4i", 0.261, 0, 0.7949], ["O", "8j", 0.0164, 0.271, 0.7706]], "relaxed_in": "r²SCAN+U (U = 2.3 eV on Co)", "starting_structure": "a calculated one from the Materials Project"}, "ground_state": {"method": "r²SCAN+U", "program": "dft", "energy_above_hull_meV_per_atom": 113}, "notes_on_the_results": {"notes": ["By their coarse meshes of k-points, the list's energies can be several meV off.", "The crystal's structure is within 0.1 Å of space group R-3m.", "Another structure of this formula, one from the Materials Project in space group C2, lies 19 meV per atom below the crystal.", "Spins are opposed in all of the Co3–Co3 pairs at 2.84 Å.", "This is the lowest state found from 16 collinear starts. The list's distances and energies, per magnetic atom, are from rougher runs with fewer k-points, on the structure relaxed from parallel spins. With the two compared states relaxed and with the full k-points, this state lies 14.7 meV per magnetic atom below parallel spins. The list leaves out further states, from −7.2 up. The atoms that count as magnetic here are half of the Co.", "The electrons with a U may settle in several states, and this is the lowest that a search found in this cell. The orbitals with a U have less symmetry than the starting structure, and the atoms were free to follow. A run that starts from free atoms' orbitals, with high parallel spins, ends instead in a metal with moments of 3.0 μB. That lies 335 meV per atom above the lowest state that a search of the orbitals finds, with both on a starting guess that a learned potential had relaxed and DFT hadn't."]}}